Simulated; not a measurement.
{"formula": "Sc2VPt9", "space_group": "P4/mmm", "property": "Bader charges", "method": {"name": "r²SCAN, with Bader's analysis of the density", "program": "our DFT code", "known_error": "In our tests on over 100 crystals, our DFT code's and VASP's mean charges of an element differed by 0.01 e in the median, and by about 0.3 e at most, in perchlorates, where our DFT code's match a calculation with all the electrons."}, "notes": ["Sites are numbered by element in the order of the structure's list, and are given only where an element's atoms differ by 0.05 e or more.", "A Bader charge is not an oxidation state: in a salt it's usually smaller, and in an alloy it also counts how the atoms share the space.", "Our own script averages the atoms' charges, and gives any maximum of the density on a bond between two like atoms of a non-metal or metalloid to those atoms.", "Electrons between the atoms, as in an electride, count as an atom's unless the density has a maximum there.", "The values leave out spin–orbit coupling.", "The remaining notes are on the crystal's structure and ground state.", "r²SCAN can give a metal moments that are too large, or that the real one lacks, and can choose the wrong order."], "caution": "The crystal's structure or ground state is in some doubt; see the notes after the results.", "values": {"mean_charges_e": {"Sc": 1.72, "V": 1.43, "Pt": -0.54}, "charges_of_unlike_sites_e": {"Pt1": -0.43, "Pt2": -0.58, "Pt3": -0.6, "Pt4": -0.52}, "mean_basin_volumes_Å3": {"Sc": 9.1, "V": 9.2, "Pt": 17.5}}, "structure": {"cell": {"a": 3.943, "c": 11.896}, "sites": [["Sc", "2g", 0, 0, 0.3333], ["V", "1a", 0, 0, 0], ["Pt", "1c", 0.5, 0.5, 0], ["Pt", "2e", 0, 0.5, 0.5], ["Pt", "2h", 0.5, 0.5, 0.3302], ["Pt", "4i", 0, 0.5, 0.1599]], "relaxed_in": "r²SCAN", "starting_structure": "a calculated one from the Alexandria database"}, "ground_state": {"method": "r²SCAN", "program": "our DFT code", "energy_above_hull_meV_per_atom": 0, "magnetic_order": "ferromagnetic", "kind_of_order_is_decided_in_this_method": false}, "notes_on_the_results": {"notes": ["The remaining notes are on the crystal's structure and ground state.", "The magnetic order is undecided, since the lowest states are too close to rank with confidence."]}, "run_times": {"this_property": ["Our DFT code, r²SCAN single point with Bader charges (12 atoms, 648 k-points, spin-polarised): 43 s on 16 vCPUs (AMD EPYC)."]}}